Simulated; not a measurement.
{"material": "amorphous Ti₅₁Hf₂₆Nb₁₈Al₅", "nominal_atomic_percent": {"Al": 5.0, "Hf": 26.0, "Nb": 18.0, "Ti": 51.0}, "how_its_cells_were_made": "The learned potential PET-MAD-S 1.6 cooled 6 melts of about 100 atoms (starting temperature 2300 to 2600 K) at 28 to 250 K/ps, with its pressure corrected to DFT's, to 45% of their starting temperature, and then to 300 K in a few ps. VASP, in r²SCAN at one k-point, without spin, then relaxed each glass's atoms and volume at 0 K. So fast a quench leaves more disorder than a real glass has, and the composition may really crystallise or unmix.", "cell": "Number 2 of 6. One cell's values scatter about the glass's.", "atoms_in_the_cell": {"Al": 5, "Hf": 27, "Nb": 19, "Ti": 53}, "structure": {"method": "A learned potential's quench, relaxed in r²SCAN by VASP.", "cubic_cell_side_angstrom": 12.5, "positions_angstrom": {"Al": [[3.41, 0.54, 1.84], [0.21, 5.09, 6.02], [7.57, 7.71, 6.88], [6.73, 11.05, 0.28], [4.73, 10.79, 5.58]], "Hf": [[7.38, 5.34, 4.88], [7.51, 7.34, 9.74], [5.8, 0.53, 7.07], [0.85, 8.71, 3.47], [4.0, 11.69, 11.93], [2.86, 0.43, 4.62], [10.68, 5.88, 9.76], [2.58, 9.08, 11.34], [9.85, 6.05, 6.78], [10.39, 2.66, 10.78], [9.45, 4.99, 2.77], [1.84, 10.21, 5.8], [7.42, 11.63, 5.0], [6.22, 12.15, 9.92], [0.8, 3.24, 8.17], [3.06, 5.15, 7.21], [0.31, 11.8, 2.8], [8.36, 10.13, 10.34], [6.7, 4.07, 2.13], [3.06, 3.94, 9.94], [12.48, 9.58, 0.56], [10.89, 11.8, 10.65], [4.62, 8.21, 6.97], [11.91, 8.34, 6.52], [8.79, 11.88, 7.97], [1.65, 0.14, 7.46], [0.15, 1.86, 5.46]], "Nb": [[12.34, 6.55, 1.54], [5.21, 3.41, 5.35], [1.84, 8.88, 8.45], [10.82, 9.52, 3.57], [0.55, 6.96, 11.37], [8.29, 5.75, 12.32], [9.81, 7.75, 1.64], [7.42, 3.23, 11.39], [6.25, 8.54, 4.6], [9.9, 11.89, 3.48], [5.66, 5.21, 10.11], [10.26, 3.61, 5.23], [3.75, 7.08, 9.43], [0.55, 1.39, 10.42], [8.96, 7.7, 4.47], [10.8, 1.85, 3.21], [5.5, 1.15, 3.91], [7.97, 0.27, 2.13], [3.68, 8.66, 3.78]], "Ti": [[4.92, 4.08, 0.11], [4.93, 8.92, 1.19], [7.87, 9.77, 2.68], [7.98, 2.36, 4.02], [8.19, 1.86, 9.09], [7.71, 2.86, 6.63], [3.13, 6.09, 11.86], [1.98, 7.43, 5.92], [9.13, 2.66, 1.03], [2.68, 10.42, 1.78], [1.36, 2.11, 2.64], [0.38, 4.27, 11.01], [9.66, 1.0, 5.85], [3.21, 0.88, 9.68], [10.45, 3.44, 7.92], [3.89, 10.83, 8.5], [7.57, 8.43, 0.02], [1.24, 11.26, 9.87], [9.4, 9.87, 6.06], [11.61, 10.76, 8.04], [9.83, 8.54, 8.47], [10.77, 0.4, 0.83], [5.64, 6.75, 12.26], [4.51, 6.11, 4.94], [9.67, 10.46, 0.63], [5.03, 2.02, 10.92], [12.2, 2.67, 0.65], [3.47, 2.31, 7.17], [6.97, 7.08, 2.35], [6.6, 10.14, 7.83], [5.37, 9.23, 10.47], [10.14, 7.96, 11.58], [1.75, 4.54, 1.14], [5.92, 5.48, 7.37], [5.3, 11.24, 2.77], [11.46, 0.96, 8.16], [8.2, 4.64, 8.77], [12.24, 4.15, 3.25], [11.7, 11.55, 5.47], [4.38, 6.03, 2.23], [10.77, 4.98, 0.08], [2.46, 3.45, 4.86], [1.9, 5.9, 3.58], [2.63, 2.28, 12.34], [5.76, 3.02, 8.51], [11.45, 6.66, 4.16], [5.95, 1.39, 0.89], [3.95, 3.18, 2.57], [12.02, 9.06, 10.08], [2.36, 7.73, 1.36], [8.39, 0.59, 11.78], [1.09, 12.3, 12.46], [0.83, 6.31, 8.64]]}}, "density": {"method": "The volume that VASP's r²SCAN gave after the learned potential's quench.", "known_error": "Against 31 measured amorphous metals it was 3% high on average, and its root-mean-square error in a change was 9%.", "g_per_cm3": 7.87}, "resistivity": {"method": "Calculated by the Kubo–Greenwood formula, in r²SCAN without spin, by our plane-wave PAW DFT code, at 500 eV on a shifted 3×3×3 mesh. The formula's delta function is broadened to a half-width of 0.1 eV at 1/e of its height. The conductivity is averaged over the axes. The structure is VASP's relaxed one, with no thermal motion, so the temperature enters only by the Fermi function. Spin–orbit coupling, localisation beyond the cell, and a real sample's impurities, voids and surfaces are left out.", "known_error": "It narrowly missed our bar on 93 measured amorphous metals with under 40% of Mn, Fe and Co. It was about 10% low on average, and the root-mean-square error of the logarithm was 26% (32% among films), against 53% for one constant. By a split made afterwards, the 71 that are based on transition metals give 21% against 28%, with 83% of clearly different pairs in the right order, where our bar is 85%. All ten that measure over 300 µΩ cm came out at 0.4 to 0.7 of that. Only one of the 93 held nitrogen, and none was a boride or phosphide of an early transition metal.", "cautions": ["Some of these results are doubtful; see the notes after them."], "at_300_k_microohm_cm": 174.0, "at_other_broadenings_microohm_cm": {"0.05 eV": 182.0, "0.2 eV": 163.0, "0.4 eV": 153.0}, "notes_on_the_results": {"cautions": ["In this cell, the program found no broadening at which the conductivity is level at 300 K.", "Among the checked alloys that were calculated at 100 to 200 µΩ cm, one constant did as well as this method (22%), so a small difference from another such alloy may not be real."]}}, "density_of_states": {"method": "Our sums over the same levels, in r²SCAN without spin, by our plane-wave PAW DFT code, each broadened by exp(−x²/s²) with s = 0.15 eV, and counting both spins.", "known_error": "It wasn't checked against measurements. A measured Sommerfeld coefficient is larger than the bare one, by the electrons' coupling to vibrations and spins.", "at_the_fermi_level_per_ev_and_atom": 1.1}, "run_times": ["r²SCAN ground state and Kubo–Greenwood sums in our DFT code (104 atoms): 527 s on 16 vCPUs (AMD EPYC)."]}